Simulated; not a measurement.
{"formula": "La2Au3Ge", "space_group": "Fmmm", "property": "orbital make-up of the electronic states", "method": {"name": "r²SCAN, with Löwdin's projections of the states", "program": "our DFT code", "known_error": "In our tests on 61 crystals, our DFT code and VASP agreed within 0.05 eV on a centre and 1 point on a share nine times in ten, but another choice of orbitals often changes a share by 10 to 60% of itself, and typically moves a centre by 0.1 eV, or by 0.3 for an early metal's d and 0.7 for a metal's p."}, "notes": ["Our DFT code projects the states on free atoms' orbitals, made orthogonal by Löwdin's method, and our own script averages over energy, so counts and shares are approximate.", "A shell's centre is the mean energy of the middle 80% of its filled states, over all its element's atoms, and its marks are the means around their 10% and 90% points. Its count includes its share of the bonds, so a formally empty shell has one too.", "Energies are from the Fermi level, and states are counted down to −12 eV, or −17 for La 5d, Ge 4s and Ge 4p. A shell may have gaps between its marks, so its centre is a mean and needn't be a level. Weight in a distant band can pull a mark far out, and the centre too.", "Densities of states are of both spins, and are converged to about 5%, except beside narrow peaks and in dips. Those at the Fermi level are averaged over about 0.1 eV, so beside a steep edge they take in its tail.", "The rest of the states lies in shells that aren't named, such as most elements' outer s, or in no orbital, as between the atoms. Most metals' empty p shells aren't projected on, so their neighbours' counts and shares take in part of that weight.", "The d shell of La is wide enough to take in part of the neighbours' states, so its weight in the filled states and at the Fermi level can be too high.", "The f shell of La is empty in the free atom, so its count is mixed in from other states, and its weight in the filled states and at the Fermi level depends much on the projection.", "These states are calculated without spin–orbit coupling, which would split Au 5d."], "structure": {"cell": {"a": 7.774, "b": 9.267, "c": 16.074}, "sites": [["La", "8f", 0.25, 0.25, 0.25], ["La", "8g", 0.2368, 0, 0], ["Au", "8i", 0, 0, 0.1725], ["Au", "16m", 0, 0.2412, 0.4143], ["Ge", "8i", 0, 0, 0.3353]], "relaxed_in": "r²SCAN", "starting_structure": "a calculated one from the Alexandria database"}, "values": {"filled_shells": {"La 5d": {"electrons_per_atom": 2.1, "centre_eV": -2.7, "lower_mark_eV": -6.4, "upper_mark_eV": -0.3}, "La 4f": {"electrons_per_atom": 0.2, "centre_eV": -2.02, "lower_mark_eV": -5.4, "upper_mark_eV": -0.2}, "Au 5d": {"electrons_per_atom": 9.6, "centre_eV": -4.81, "lower_mark_eV": -5.9, "upper_mark_eV": -3.5}, "Ge 4s": {"electrons_per_atom": 1.5, "centre_eV": -8.45, "lower_mark_eV": -9.4, "upper_mark_eV": -2.9}, "Ge 4p": {"electrons_per_atom": 3.2, "centre_eV": -2.33, "lower_mark_eV": -5.6, "upper_mark_eV": -0.4}}, "states_at_the_fermi_level_per_eV_per_atom": 0.56, "mean_states_per_eV_per_atom_in_ranges_from_the_fermi_level": {"−1.5 to 0 eV": 0.57, "−0.3 to 0 eV": 0.58, "0 to 0.3 eV": 0.54, "0 to 1.5 eV": 0.63}, "shares_at_the_fermi_level_percent": {"La 5d": 51, "Ge 4p": 14, "La 4f": 7, "Au 5d": 6, "Ge 4s": 1, "the rest": 21}, "states_at_the_fermi_level_per_eV_per_atom_of_its_element": {"La 5d": 0.87, "La 4f": 0.11, "Au 5d": 0.068, "Ge 4s": 0.018, "Ge 4p": 0.48}}, "ground_state": {"method": "r²SCAN", "program": "our DFT code", "energy_above_hull_meV_per_atom": 18, "magnetic_order": "none"}, "notes_on_the_results": {"notes": ["Within 1.5 eV of the Fermi level the density of states, per eV and atom and averaged over about 0.1 eV, is highest (0.93) at the upper end of that range. Within 1.5 eV of the Fermi level it is lowest (0.42) at +0.40 eV."]}, "run_times": {"this_property": ["Our DFT code, r²SCAN single point with density of states (12 atoms, 7×7×7 k-mesh, 12×12×12 k-mesh for the density of states): 68 s on 16 vCPUs (AMD EPYC)."]}}